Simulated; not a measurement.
{"formula": "SrMgPt", "space_group": "Pnma", "property": "phonon spectrum", "method": {"name": "harmonic phonons by finite displacements in r²SCAN", "program": "The DFT code for the forces and phonopy 4.13 for the interpolation, with our own scripts for the force constants and sums", "known_error": "In our tests on crystals that r²SCAN makes metals without moments, the entropy at 298 K was typically 2% from the measured one and at worst 13% too low (13 crystals), the highest optical frequency at Γ, without any longitudinal shift, typically 4% and at worst 14% (14), and the zone's boundary wasn't tested."}, "notes": ["The force constants are from frozen waves at 9 distinct wavevectors, on a superlattice that is at least 17 Å across.", "The electrons are smeared by 0.15 eV, which weakens any anomaly that comes from the Fermi surface.", "The sums over the modes are given whether or not the crystal survives to each temperature, and leave out anharmonicity, thermal expansion and the electrons' part.", "The k-points can move a metal's low modes far: in our tests a denser mesh raised one by half in one metal, and made a large imaginary one real in another.", "An instability that the Fermi surface causes between the calculated wavevectors could be missed, as could a weak one to a uniform strain.", "The Debye temperature is that of a Debye spectrum with the same mean frequency, and can lie far from the usual one, which rests on the sound waves.", "The dispersion's lines are in the reciprocal axes of the conventional cell, and run from Γ up to the wave that doubles the primitive cell. A point with * is interpolated, which is least sure for the lowest branches, and can make a real mode imaginary.", "Wavevectors q are in the reciprocal axes of the conventional cell.", "The values leave out spin–orbit coupling."], "structure": {"cell": {"a": 7.572, "b": 4.431, "c": 8.594}, "sites": [["Sr", "4c", 0.0278, 0.25, 0.1778], ["Mg", "4c", 0.1364, 0.25, 0.5617], ["Pt", "4c", 0.2806, 0.25, 0.8829]], "relaxed_in": "r²SCAN", "starting_structure": "a calculated one from the Materials Project"}, "values": {"has_imaginary_modes": false, "highest_frequency_cm-1": 251, "optical_frequencies_at_gamma_cm-1": [54, 62, 68, 69, 69, 70, 70, 73, 86, 92, 94, 96, 99, 103, 105, 106, 112, 116, 126, 129, 142, 192, 200, 201, 209, 218, 229, 237, 237, 238, 239, 243, 245], "frequencies_at_zone_boundary_cm-1": {"q = (0, 0, 1/2)": [35, 35, 43, 43, 50, 50, 63, 63, 73, 73, 86, 86, 98, 98, 99, 99, 107, 107, 112, 112, 117, 117, 124, 124, 193, 193, 210, 210, 219, 219, 238, 238, 238, 238, 244, 244], "q = (1/2, 0, 0)": [38, 38, 44, 44, 58, 58, 72, 72, 73, 73, 79, 79, 92, 92, 99, 99, 101, 101, 108, 108, 114, 114, 137, 137, 197, 197, 210, 210, 215, 215, 239, 239, 240, 240, 244, 244], "q = (1/2, 0, 1/2)": [47, 47, 54, 54, 54, 54, 63, 63, 69, 69, 77, 77, 100, 100, 101, 101, 103, 103, 110, 110, 119, 119, 120, 120, 195, 195, 210, 210, 217, 217, 239, 239, 239, 239, 242, 242], "q = (0, 1/2, 1/2)": [54, 54, 60, 60, 66, 66, 76, 76, 79, 79, 86, 86, 88, 88, 96, 96, 99, 99, 109, 109, 124, 124, 133, 133, 189, 189, 200, 200, 223, 223, 226, 226, 244, 244, 246, 246], "q = (0, 1/2, 0)": [56, 56, 59, 59, 68, 68, 76, 76, 78, 78, 84, 84, 95, 95, 95, 95, 107, 107, 112, 112, 117, 117, 120, 120, 190, 190, 201, 201, 220, 220, 228, 228, 242, 242, 247, 247], "q = (1/2, 1/2, 1/2)": [56, 56, 56, 56, 71, 71, 71, 71, 82, 82, 82, 82, 92, 92, 92, 92, 106, 106, 106, 106, 124, 124, 124, 124, 195, 195, 195, 195, 225, 225, 225, 225, 246, 246, 246, 246], "q = (1/2, 1/2, 0)": [57, 57, 57, 57, 69, 69, 69, 69, 82, 82, 82, 82, 97, 97, 97, 97, 109, 109, 109, 109, 118, 118, 118, 118, 194, 194, 194, 194, 224, 224, 224, 224, 247, 247, 247, 247]}, "dispersion_cm-1": {"(ζ, 0, 0)": {"ζ = 0": [0, 0, 0, 54, 62, 68, 69, 69, 70, 70, 73, 86, 92, 94, 96, 99, 103, 105, 107, 112, 116, 126, 129, 142, 192, 200, 201, 209, 218, 229, 237, 237, 238, 239, 243, 245], "ζ = 1/4*": [20, 23, 39, 50, 59, 60, 65, 72, 73, 74, 76, 88, 88, 94, 98, 98, 102, 107, 108, 109, 113, 120, 131, 142, 194, 199, 204, 211, 215, 223, 237, 238, 240, 241, 241, 245], "ζ = 1/2": [38, 38, 44, 44, 58, 58, 72, 72, 73, 73, 79, 79, 92, 92, 99, 99, 101, 101, 108, 108, 114, 114, 137, 137, 197, 197, 210, 210, 215, 215, 239, 239, 240, 240, 244, 244]}, "(0, ζ, 0)": {"ζ = 0": [0, 0, 0, 54, 62, 68, 69, 69, 70, 70, 73, 86, 92, 94, 96, 99, 103, 105, 107, 112, 116, 126, 129, 142, 192, 200, 201, 209, 218, 229, 237, 237, 238, 239, 243, 245], "ζ = 1/4*": [38, 41, 52, 62, 62, 65, 66, 73, 74, 76, 82, 86, 92, 95, 96, 100, 102, 108, 111, 112, 113, 124, 127, 129, 190, 198, 201, 201, 222, 227, 228, 232, 239, 242, 246, 250], "ζ = 1/2": [56, 56, 59, 59, 68, 68, 76, 76, 78, 78, 84, 84, 95, 95, 95, 95, 107, 107, 112, 112, 117, 117, 120, 120, 190, 190, 201, 201, 220, 220, 228, 228, 242, 242, 247, 247]}, "(0, 0, ζ)": {"ζ = 0": [0, 0, 0, 54, 62, 68, 69, 69, 70, 70, 73, 86, 92, 94, 96, 99, 103, 105, 107, 112, 116, 126, 129, 142, 192, 200, 201, 209, 218, 229, 237, 237, 238, 239, 243, 245], "ζ = 1/4*": [18, 22, 29, 52, 57, 60, 63, 68, 71, 74, 77, 90, 94, 96, 97, 102, 103, 103, 109, 114, 114, 121, 128, 136, 192, 196, 204, 213, 216, 225, 237, 238, 238, 239, 244, 245], "ζ = 1/2": [35, 35, 43, 43, 50, 50, 63, 63, 73, 73, 86, 86, 98, 98, 99, 99, 107, 107, 112, 112, 117, 117, 124, 124, 193, 193, 210, 210, 219, 219, 238, 238, 238, 238, 244, 244]}}, "density_of_states": {"bin_width_cm-1": 20, "percent_of_modes": [0, 2, 11, 15, 16, 16, 7, 0, 0, 8, 4, 12, 9]}, "mean_frequency_cm-1": 132, "mean_frequency_by_element_cm-1": {"Sr": 111, "Mg": 213, "Pt": 72}, "debye_temperature_of_the_mean_frequency_K": 253, "widest_gap_cm-1": 45, "branch_groups": [{"branches": 24, "range_cm-1": [0, 143], "kinetic_energy_percent": {"Pt": 49, "Sr": 47}}, {"branches": 12, "range_cm-1": [188, 251], "kinetic_energy_percent": {"Mg": 93}}], "zero_point_energy_meV_per_atom": 24.6, "vibrational_free_energy_meV_per_atom": {"50 K": 23, "100 K": 18, "200 K": -8, "298 K": -44, "600 K": -200, "1000 K": -466}, "vibrational_entropy_J_per_K_mol_atoms": {"50 K": 6.3, "100 K": 16.5, "200 K": 30.9, "298 K": 40.3, "600 K": 57.3, "1000 K": 70.0}, "isochoric_heat_capacity_J_per_K_mol_atoms": {"50 K": 10.8, "100 K": 18.3, "200 K": 22.8, "298 K": 23.9, "600 K": 24.7, "1000 K": 24.8}, "isochoric_specific_heat_at_298_K_J_per_g_K": 0.234, "mean_on_site_force_constant_N_per_m": {"Sr": 70, "Mg": 67, "Pt": 66}, "rms_displacement_along_one_axis_at_298_K_Å": {"Sr": 0.101, "Mg": 0.106, "Pt": 0.101}, "rms_displacement_along_one_axis_at_0_K_Å": {"Sr": 0.044, "Mg": 0.06, "Pt": 0.037}, "rms_displacement_by_axis_at_298_K_Å": {"Sr": {"a": 0.099, "b": 0.102, "c": 0.101}, "Mg": {"a": 0.103, "b": 0.104, "c": 0.11}, "Pt": {"a": 0.095, "b": 0.095, "c": 0.112}}}, "ground_state": {"method": "r²SCAN", "program": "dft", "energy_above_hull_meV_per_atom": 0, "magnetic_order": "none"}, "notes_on_the_results": {"notes": ["The zone's boundary is listed only where a wave doubles the cell. The softest mode there has 68% of its kinetic energy on Pt and 25% on Sr, and moves the atoms mostly along a. Pt moves furthest."]}, "run_times": {"this_property": ["r²SCAN single point, 69 runs: from 17 s (12 atoms, 432 k-points) to 5.4 min (48 atoms, 108 k-points) on 16 vCPUs, summing to 2.4 h.", "phonopy, phonon spectrum and thermal properties from given force constants (12 atoms): 2 s on 4 vCPUs (AMD EPYC).", "phonopy, phonon density of states from given force constants (12 atoms): 2 s on 4 vCPUs (AMD EPYC).", "phonopy, phonon dispersion from given force constants (12 atoms): 2 s on 4 vCPUs (AMD EPYC).", "Together these used 38 vCPU-hours."]}}